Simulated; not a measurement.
{"formula": "CaPu2Se4", "space_group": "I-42d", "property": "effective masses", "method": {"name": "r²SCAN without spin–orbit coupling or phonons, as the bare bands' conductivity masses, averaged over each edge's carriers at 300 K", "program": "The DFT code and BoltzTraP2 26.3.1"}, "notes": ["A carrier's mass is the harmonic mean over directions.", "The distance to the next band is the least at one k-point, among the states within 0.1 eV of the edge.", "A density-of-states mass is that of one band with both spins which would hold as many carriers.", "Spin–orbit coupling splits a degenerate valence top, and can make the holes' density-of-states mass lighter.", "The moments are held in their order, which a real crystal may have lost at 300 K. Another order, even of nearly the same energy, can halve or double a heavy mass.", "In reality an actinide's 5f bands are much changed by spin–orbit coupling and by correlation, which are left out, so the figures for any edge that is made of them are only a rough guide.", "Coordinates of k are in the reciprocal axes of the conventional cell.", "The remaining notes are on the crystal's structure and ground state.", "A partly filled 5f shell has several states in r²SCAN, and a calculation can end in one that is up to 0.1 eV per atom above the lowest, with another gap and another ranking of the magnetic orders.", "r²SCAN puts the filled 5f levels of plutonium too high and the empty ones too low, so the real gap may be much wider than r²SCAN's.", "The ground state's two gaps alone don't show whether spin–orbit coupling has inverted the bands.", "With spin–orbit coupling a gap in r²SCAN is usually too narrow, unless the bands are inverted, so it needn't be nearer the real one than the gap without.", "r²SCAN can choose the wrong magnetic order, or give one to a crystal that really has none."], "caution": "Some of these results are doubtful; see the notes after them.", "structure": {"cell": {"a": 8.829, "c": 8.919}, "sites": [["Ca", "4a", 0, 0, 0], ["Pu", "8d", 0.3748, 0.25, 0.125], ["Se", "16e", 0.0746, 0.1773, 0.3055]], "relaxed_in": "r²SCAN", "starting_structure": "a calculated one from the Alexandria database"}, "values": {"electron_mass_mₑ": 19, "electron_masses_by_direction_mₑ": {"in the ab plane": 19, "along c": 19}, "electron_density_of_states_mass_mₑ": 10, "effective_density_of_conduction_states_at_300_K_per_cm3": 7.9e+20, "conduction_bottom_at": "zone-boundary point k = (0, 0, 1)", "distance_to_the_next_conduction_band_of_its_spin_eV": 0.0, "distance_to_the_conduction_bottom_of_the_other_spin_eV": 1.36, "hole_mass_mₑ": 8.0, "hole_masses_by_direction_mₑ": {"in the ab plane": 7.5, "along c": 9.2}, "hole_density_of_states_mass_mₑ": 6.4, "effective_density_of_valence_states_at_300_K_per_cm3": 4e+20, "valence_top_at": "Γ", "distance_to_the_next_valence_band_of_its_spin_eV": 0.0, "distance_to_the_valence_top_of_the_other_spin_eV": 0.64}, "ground_state": {"method": "r²SCAN", "program": "dft", "energy_above_hull_meV_per_atom": 13, "magnetic_order": "ferromagnetic"}, "notes_on_the_results": {"notes": ["Two bands of one spin meet at the conduction bottom, to within 5 meV.", "Two bands of one spin meet at the valence top, to within 5 meV.", "The gap of these bands, 0.67 eV, is well under HSE06's, 2.13, so their edges may be other states than the real ones, or have other shapes.", "The remaining notes are on the crystal's structure and ground state.", "The ground state's moments on plutonium are the spins alone, without the orbital moments that spin–orbit coupling brings. The real moments on plutonium, and their order, may be quite different, or they may vanish."], "on_the_method": {"known_error": "We have no test on magnets or on bands as narrow as its electrons' and holes', whose masses depend strongly on the functional, and whose real carriers often hop as small polarons."}}, "run_times": {"this_property": ["r²SCAN single point with band energies, 6 runs (14 atoms, 192 k-points, spin-polarised): from 2.3 min (bands at 1 k-point) to 7.3 min (bands at 320 k-points) on 16 vCPUs (Intel Xeon), summing to 25 min.", "BoltzTraP2, band interpolation and Boltzmann transport (14 atoms, 20 bands, 164 irreducible k-points): 9 s on 4 vCPUs (AMD EPYC).", "Together these used 6.6 vCPU-hours."]}}